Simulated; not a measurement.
{"formula": "HgZn2Se3", "space_group": "Cc", "property": "self-trapping of a carrier as a small polaron", "of": {"carrier": "hole"}, "method": {"name": "r²SCAN+rVV10 supercell at one k-point, searched from several distortions in PBEsol, with the carrier's self-interaction avoided by taking its energy from an orbital of the distorted, neutral cell and its forces from a run with a twentieth of it", "program": "VASP 6.6.1, with our DFT code for the permittivities", "known_error": "In 34 cases in oxides and halides, of which only three were free holes, it agreed with measurement on whether a carrier traps itself."}, "notes": ["A starting distortion around a single atom was calculated for Se, and for no other element.", "Only a few of the crystal's bonds and sites were distorted, so a trap elsewhere isn't ruled out.", "The values leave out spin–orbit coupling.", "The remaining notes are on the crystal's structure and ground state.", "Without spin–orbit coupling, a narrow gap in r²SCAN+rVV10 of a compound of Sb, Te, Hg or Tl can be too wide as well as too narrow.", "With spin–orbit coupling a gap in r²SCAN+rVV10 is usually too narrow, so it needn't be nearer the real one than the gap without."], "structure": {"cell": {"a": 7.094, "b": 12.335, "c": 7.073, "beta": 109.09}, "sites": [["Hg", "4a", 0, 0.0873, 0], ["Zn", "4a", 0.0025, 0.417, 0.0037], ["Zn", "4a", 0.0034, 0.2545, 0.5056], ["Se", "4a", 0.1055, 0.4184, 0.3698], ["Se", "4a", 0.1379, 0.2629, 0.8726], ["Se", "4a", 0.1405, 0.0947, 0.3961]], "relaxed_in": "r²SCAN+rVV10", "starting_structure": "a calculated one from the Alexandria database"}, "values": {"trapping_energy_eV": 0.0}, "ground_state": {"method": "r²SCAN+rVV10", "program": "our DFT code", "energy_above_hull_meV_per_atom": 15, "magnetic_order": "none"}, "notes_on_the_results": {"notes": ["The supercell has 48 atoms, and its images lie 10.8 Å apart. In that cell, at one mean-value k-point, away from Γ, VASP relaxed five starting distortions with PBEsol, in which none bound the hole, and then the likeliest of them with r²SCAN+rVV10. In r²SCAN+rVV10, at that k-point, the undistorted cell's highest filled orbital is 76% on Se, 13% on Zn and 11% on Hg, counting only what lies within spheres about the atoms.", "No self-trapped hole was found. From the likeliest starting structure it spread too far to count as localised in both functionals, even when the forces that it exerts on the atoms were artificially increased. So the trapping energy is given as 0. A large polaron, wider than the cell, isn't ruled out."]}, "run_times": {"this_property": ["Our DFT code, r²SCAN single point, 2 runs (12 atoms): 14 s (36 k-points) and 34 s (135 k-points) on 4 vCPUs (AMD EPYC).", "Our DFT code, r²SCAN single point with band energies (12 atoms, 100 k-points, bands at 150 k-points): 22 s on 16 vCPUs (AMD EPYC).", "Our DFT code, r²SCAN single point with band energies (12 atoms, 100 k-points, bands at 5 k-points): 26 s on 4 vCPUs (AMD EPYC).", "Our DFT code, r²SCAN DFPT Γ-point phonons, permittivity and Born charges with their ground state (12 atoms, 100 k-points, further k-points of its own for the field's response): 3.1 min on 16 vCPUs (AMD EPYC)."]}}